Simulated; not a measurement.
{"formula": "Pr2Zn6Ge3", "space_group": "P-62m", "property": "shifts of the vibrations at Γ with pressure", "method": {"name": "harmonic modes at Γ, from force constants by perturbation theory in r²SCAN, in cells with 2% less and more volume, with the shape and atoms relaxed", "program": "Our DFT code, with our own scripts for the modes and their slopes", "known_error": "In our only test on a metal, Sb, the slope was nearly twice the measured one, while in 14 insulators without moments, half of 62 measured slopes, all under 10 cm⁻¹ per GPa, were met within 0.4."}, "notes": ["A Grüneisen parameter is −d ln ν/d ln V, and a slope is that times the frequency over the bulk modulus, both at zero pressure and 0 K.", "In our tests, two codes' Grüneisen parameters differed by up to 0.15 for lines above 170 cm⁻¹, and mostly by up to 0.4 for those from 90 to 150, and none under 90 was compared. For a line near 90 cm⁻¹ that pressure softens fast, they were −5.9 and −4.4.", "In our tests on 20 non-magnetic metals in r²SCAN, 1.5 times the k-points along each axis changed the highest line's Grüneisen parameter by 3% or less in 18, and by 10 and 14% in the other two.", "The k-points can move a metal's low modes far: in our tests a denser mesh raised one by half in one metal, and made a large imaginary one real in another.", "Our tests of these vibrations against measurement had no crystal with a partly filled 4f shell in the core.", "The remaining notes are on the crystal's structure and ground state.", "Pr is calculated as trivalent, with its 4f electrons held in the core, so their moment and levels are left out. Its PAW file is pslibrary's, regenerated with an added f projector that was set by agreement with VASP."], "caution": "Some of these results are doubtful; see the notes after them.", "values": {"highest_mode_slope_cm-1_per_GPa": 4.1, "highest_mode_gruneisen_parameter": 1.41, "least_gruneisen_parameter_of_modes_from_50_cm-1": 1.4, "modes": [{"frequency_cm-1": 65, "symmetry": "A2′", "allowed_in": "neither Raman nor infrared", "gruneisen_parameter": 2.8, "slope_cm-1_per_GPa": 2.2, "kinetic_energy_and_motion": "Zn 100%"}, {"frequency_cm-1": 67, "symmetry": "E″", "allowed_in": "Raman", "gruneisen_parameter": 3.8, "slope_cm-1_per_GPa": 3.0, "kinetic_energy_and_motion": "Zn 99%"}, {"frequency_cm-1": 73, "symmetry": "A2″", "allowed_in": "infrared", "gruneisen_parameter": 4.2, "slope_cm-1_per_GPa": 3.6, "kinetic_energy_and_motion": "Zn 77%"}, {"frequency_cm-1": 95, "symmetry": "E″", "allowed_in": "Raman", "gruneisen_parameter": 2.3, "slope_cm-1_per_GPa": 2.6, "kinetic_energy_and_motion": "Zn 62%, Ge 38%"}, {"frequency_cm-1": 97, "symmetry": "A1′", "allowed_in": "Raman", "gruneisen_parameter": 1.4, "slope_cm-1_per_GPa": 1.6, "kinetic_energy_and_motion": "Zn 72%, Ge 28%"}, {"frequency_cm-1": 99, "symmetry": "E′", "allowed_in": "Raman and infrared", "gruneisen_parameter": 2.0, "slope_cm-1_per_GPa": 2.4, "kinetic_energy_and_motion": "Pr 68%, Zn 31%"}, {"frequency_cm-1": 103, "symmetry": "A2′", "allowed_in": "neither Raman nor infrared", "gruneisen_parameter": 2.0, "slope_cm-1_per_GPa": 2.4, "kinetic_energy_and_motion": "Zn 64%, Ge 36%"}, {"frequency_cm-1": 107, "symmetry": "E′", "allowed_in": "Raman and infrared", "gruneisen_parameter": 1.6, "slope_cm-1_per_GPa": 2.1, "kinetic_energy_and_motion": "Pr 48%, Zn 33%, Ge 19%"}, {"frequency_cm-1": 112, "symmetry": "A1″", "allowed_in": "neither Raman nor infrared", "gruneisen_parameter": 2.1, "slope_cm-1_per_GPa": 2.8, "kinetic_energy_and_motion": "Pr 100%"}, {"frequency_cm-1": 124, "symmetry": "A2″", "allowed_in": "infrared", "gruneisen_parameter": 2.2, "slope_cm-1_per_GPa": 3.3, "kinetic_energy_and_motion": "Pr 52%, Zn 39%"}, {"frequency_cm-1": 128, "symmetry": "E′", "allowed_in": "Raman and infrared", "gruneisen_parameter": 2.0, "slope_cm-1_per_GPa": 3.0, "kinetic_energy_and_motion": "Zn 65%, Pr 20%, Ge 16%"}, {"frequency_cm-1": 153, "symmetry": "E′", "allowed_in": "Raman and infrared", "gruneisen_parameter": 1.8, "slope_cm-1_per_GPa": 3.2, "kinetic_energy_and_motion": "Zn 91%; stretches Zn–Ge"}, {"frequency_cm-1": 170, "symmetry": "E′", "allowed_in": "Raman and infrared", "gruneisen_parameter": 1.62, "slope_cm-1_per_GPa": 3.2, "kinetic_energy_and_motion": "Zn 50%, Ge 40%; stretches Zn–Ge"}, {"frequency_cm-1": 176, "symmetry": "E′", "allowed_in": "Raman and infrared", "gruneisen_parameter": 1.73, "slope_cm-1_per_GPa": 3.6, "kinetic_energy_and_motion": "Ge 44%, Zn 42%"}, {"frequency_cm-1": 198, "symmetry": "A2′", "allowed_in": "neither Raman nor infrared", "gruneisen_parameter": 1.64, "slope_cm-1_per_GPa": 3.8, "kinetic_energy_and_motion": "Ge 64%, Zn 36%; stretches Zn–Ge"}, {"frequency_cm-1": 204, "symmetry": "A1′", "allowed_in": "Raman", "gruneisen_parameter": 1.64, "slope_cm-1_per_GPa": 4.0, "kinetic_energy_and_motion": "Ge 58%, Zn 42%; stretches Zn–Ge"}, {"frequency_cm-1": 212, "symmetry": "E″", "allowed_in": "Raman", "gruneisen_parameter": 1.64, "slope_cm-1_per_GPa": 4.1, "kinetic_energy_and_motion": "Ge 60%, Zn 40%; stretches Zn–Ge"}, {"frequency_cm-1": 219, "symmetry": "E′", "allowed_in": "Raman and infrared", "gruneisen_parameter": 1.59, "slope_cm-1_per_GPa": 4.1, "kinetic_energy_and_motion": "Ge 55%, Zn 44%; stretches Zn–Ge"}, {"frequency_cm-1": 220, "symmetry": "A2″", "allowed_in": "infrared", "gruneisen_parameter": 1.73, "slope_cm-1_per_GPa": 4.5, "kinetic_energy_and_motion": "Ge 55%, Zn 40%; stretches Zn–Ge"}, {"frequency_cm-1": 247, "symmetry": "A1′", "allowed_in": "Raman", "gruneisen_parameter": 1.41, "slope_cm-1_per_GPa": 4.1, "kinetic_energy_and_motion": "Zn 86%; stretches Zn–Ge"}], "bulk_modulus_GPa": 85, "percent_change_of_axes_for_1_percent_of_volume": {"a": 0.31, "c": 0.37}}, "structure": {"cell": {"a": 7.621, "c": 4.105}, "sites": [["Pr", "2c", "1/3", "2/3", 0], ["Zn", "3f", 0.1878, 0, 0], ["Zn", "3g", 0.7102, 0, 0.5], ["Ge", "3g", 0.3784, 0, 0.5]], "relaxed_in": "r²SCAN", "starting_structure": "a measured one from the Crystallography Open Database"}, "ground_state": {"method": "r²SCAN", "program": "our DFT code", "energy_above_hull_meV_per_atom": 0, "magnetic_order_without_4f_moments": "none"}, "notes_on_the_results": {"notes": ["If it's really a metal, free electrons largely hide the infrared lines.", "A separate calculation of its harmonic spectrum, by frozen waves, found no imaginary mode at its own wavevectors."]}, "run_times": {"this_property": ["Our DFT code, r²SCAN relaxation in a fixed cell, 5 runs (11 atoms, 588 k-points): from 13 s (1 step) to 39 s (3 steps) on 16 vCPUs (Intel Xeon), summing to 2.0 min.", "Our DFT code, r²SCAN DFPT Γ-point phonons with their ground state, 3 runs (11 atoms, 588 k-points): 23 to 27 min each on 16 vCPUs (Intel Xeon), summing to 77 min.", "Together these used 21 vCPU-hours."]}}